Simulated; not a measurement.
{"formula": "Ti3Ta", "space_group": "Cmcm", "property": "optical response and colour of a metal", "method": {"name": "r²SCAN", "program": "dft", "known_error": "In our tests on 21 metals, its reflectance near 633 nm missed the measured one by 4 percentage points in the median, but by 19 to 28 in copper, TiN and AuAl₂, and in an earlier test by 38 in VN."}, "notes": ["The spectrum is that of independent particles, without local fields or spin–orbit coupling. The free electrons' damping isn't calculated, but taken as 0.1 eV. The transitions between bands are smeared by 0.1 eV, and their lifetimes, which would smooth peaks and dips, are left out.", "A reflectance is a flat surface's at normal incidence, and the colour is that of its mirror reflection in daylight. They and ε are means over polarisations. The film is free-standing and has that mean ε, and the sunlight is AM1.5G. The sphere is far smaller than the wavelength, and a value for a range is a mean over photon energy.", "The lowest plasmon is taken as the first energy at which ε₁ rises through zero with an ε₂ under 2, or under 5 if that zero is sharp. The strongest peak of energy loss can lie far higher. Over 8 eV ε₁ often grazes zero, so the plasmon can be many eV wide, and another zero could have counted. Its energy hasn't been tested against measurement."], "structure": {"cell": {"a": 5.634, "b": 10.514, "c": 4.722}, "sites": [["Ti", "4c", 0, 0.0667, 0.25], ["Ti", "8g", 0.2496, 0.3188, 0.25], ["Ta", "4c", 0, 0.5714, 0.25]], "relaxed_in": "r²SCAN", "starting_structure": "a calculated one from the Open Quantum Materials Database"}, "values": {"unscreened_plasma_energy_of_free_electrons_eV": 4.27, "least_unscreened_plasma_energy_over_polarisations_eV": 3.98, "polarisation_of_plasmon_and_onset": "along b", "lowest_plasmon_eV": 9.59, "interband_onset_eV": null, "reflectance_percent": {"450 nm": 54, "550 nm": 58, "633 nm": 57, "650 nm": 57}, "permittivity_at_633_nm": {"ε1": 2.4, "ε2": 27}, "interband_ε2": {"0.5 eV": 46, "0.75 eV": 37, "1 eV": 35, "1.25 eV": 29, "1.5 eV": 25, "2 eV": 27, "3 eV": 19, "5 eV": 9.4}, "colour_CIELAB": {"L*": 80, "a*": -1, "b*": 3, "C*": 3}, "sunlight_absorbed_by_an_opaque_piece_percent": 40, "daylight_through_a_10_nm_film_percent": 18, "width_of_hyperbolic_range_eV": 0.0, "absorption_of_a_small_sphere_in_water_um2_per_um3": {"400 to 700 nm": 12, "700 to 1350 nm": 4.7}, "mean_interband_ε2_from_800_to_2500_nm": 33}, "ground_state": {"method": "r²SCAN", "program": "dft", "energy_above_hull_meV_per_atom": 86, "magnetic_order": "none"}, "notes_on_the_results": {"notes": ["The free electrons' plasma energy is 4.27 eV (4.0 along a, 4.6 along b and 4.2 along c). The plasmon is given for light polarised along b, where the crystal conducts best. That polarisation's ε₁ first rises through zero at 1.79 eV, but with an ε₂ of 21 that is too damped to count as a plasmon. The lowest zero that is sharp, or has little loss, is the plasmon at 9.59 eV.", "For light polarised along b, the ε₂ of the transitions between bands is already over 1 at 0.3 eV, the lowest energy that is looked at, so no onset is given. A clear window, in which it stays under 1 just above the plasmon, is looked for only where the plasmon lies under 5 eV.", "At 633 nm, by axis, ε is 7.5 + 27i along a, 2.1 + 21i along b and −2.4 + 34i along c. Depending on the polarisation, it reflects 55% along a, 53% along b and 63% along c, a contrast of 10 points.", "The absorption of a small sphere of it in water has no strong, clear peak between 0.5 and 5 eV, but rises to 52 μm² per μm³ by 5 eV. The sphere's plasmon needs ε₁ near −3.5 and a small ε₂.", "From 1.91 eV to 2.88 eV, ε₁ is negative for one polarisation and positive for another, and that is the widest of several such stretches. But to count as hyperbolic it has to be larger in size than ε₂ in both, and no such range is 0.05 eV wide. Within that stretch it comes nearest at 2.09 eV, where ε is 6.3 + 27i along a, 2.3 + 21i along b and −6.9 + 30i along c."]}, "run_times": {"this_property": ["r²SCAN single point with independent-particle optics (8 atoms, 420 k-points, 210-point k-mesh for the optics, 134 bands, k·p interpolation between the k-points): 1.9 min on 4 vCPUs (Intel Xeon)."]}}